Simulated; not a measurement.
{"formula": "C34H30N4S2", "space_group": "P-1", "property": "electric field gradients and quadrupole couplings", "method": {"name": "r²SCAN+rVV10", "program": "dft", "known_error": "In our tests on 74 crystals, 83 quadrupole couplings of various elements lay typically 10% from the measured ones, and within 25% four times in five, though small ones can be far off."}, "notes": ["The gradients are for atoms at rest. Vzz is the tensor's principal value of largest size. A coupling is the size of eQVzz/h, for the isotope's tabulated quadrupole moment Q (Stone, IAEA, INDC(NDS)-0833, 2021). A site's number counts its element's sites in the structure's order.", "Our tests had no ²H, and no ¹⁴N in a molecule. Where water or a CH₃, NH₃ or NH₄ group turns, a measured coupling is an average, and can be far smaller."], "caution": "Some of these results are doubtful; see the notes after them.", "structure": {"cell": {"a": 4.51, "b": 9.098, "c": 16.825, "alpha": 74.85, "beta": 89.22, "gamma": 89.68}, "sites": [["C", "2i", 0.0061, 0.4064, 0.1612], ["C", "2i", 0.0625, 0.9309, 0.7851], ["C", "2i", 0.1024, 0.5519, 0.1196], ["C", "2i", 0.1316, 0.1429, 0.1499], ["C", "2i", 0.1573, 0.2988, 0.1252], ["C", "2i", 0.2044, 0.5927, 0.7754], ["C", "2i", 0.2651, 0.4478, 0.7698], ["C", "2i", 0.2738, 0.3658, 0.6379], ["C", "2i", 0.2925, 0.0415, 0.1144], ["C", "2i", 0.2826, 0.2627, 0.5124], ["C", "2i", 0.2764, 0.1599, 0.3865], ["C", "2i", 0.3127, 0.5446, 0.0549], ["C", "2i", 0.3481, 0.3883, 0.0578], ["C", "2i", 0.4533, 0.3967, 0.7085], ["C", "2i", 0.4656, 0.3068, 0.5778], ["C", "2i", 0.4673, 0.2075, 0.4494], ["C", "2i", 0.4644, 0.658, 0.9975], ["H", "2i", 0.102, 0.2818, 0.6638], ["H", "2i", 0.1123, 0.0747, 0.4168], ["H", "2i", 0.1258, 0.1731, 0.5428], ["H", "2i", 0.1459, 0.3599, 0.4803], ["H", "2i", 0.1585, 0.4702, 0.6054], ["H", "2i", 0.1528, 0.2571, 0.3494], ["H", "2i", 0.3093, 0.692, 0.7354], ["H", "2i", 0.4082, 0.1103, 0.3451], ["H", "2i", 0.3699, 0.6069, 0.4515], ["H", "2i", 0.3936, 0.888, 0.5184], ["H", "2i", 0.3782, 0.5162, 0.3158], ["H", "2i", 0.378, 0.7028, 0.5819], ["H", "2i", 0.4381, 0.7761, 0.998], ["H", "2i", 0.4093, 0.793, 0.388], ["H", "2i", 0.4281, 0.7078, 0.2611], ["N", "2i", 0.2219, 0.9953, 0.7333], ["N", "2i", 0.4171, 0.9511, 0.0893], ["S", "2i", 0.0643, 0.3126, 0.8432]], "relaxed_in": "r²SCAN+rVV10", "starting_structure": "a measured one from the Crystallography Open Database"}, "values": {"sites": {"C1": {"Vzz_1e21_V_per_m2": 1.12, "asymmetry": 0.82}, "C2": {"Vzz_1e21_V_per_m2": -3.21, "asymmetry": 0.04}, "C3": {"Vzz_1e21_V_per_m2": -2.04, "asymmetry": 0.3}, "C4": {"Vzz_1e21_V_per_m2": 1.5, "asymmetry": 0.01}, "C5": {"Vzz_1e21_V_per_m2": 3.58, "asymmetry": 0.08}, "C6": {"Vzz_1e21_V_per_m2": 1.88, "asymmetry": 0.34}, "C7": {"Vzz_1e21_V_per_m2": -2.53, "asymmetry": 0.27}, "C8": {"Vzz_1e21_V_per_m2": 0.79, "asymmetry": 0.63}, "C9": {"Vzz_1e21_V_per_m2": -3.15, "asymmetry": 0.05}, "C10": {"Vzz_1e21_V_per_m2": -0.29, "asymmetry": 0.33}, "C11": {"Vzz_1e21_V_per_m2": 0.43, "asymmetry": 0.82}, "C12": {"Vzz_1e21_V_per_m2": 2.14, "asymmetry": 0.67}, "C13": {"Vzz_1e21_V_per_m2": 1.91, "asymmetry": 0.9}, "C14": {"Vzz_1e21_V_per_m2": 1.03, "asymmetry": 0.59}, "C15": {"Vzz_1e21_V_per_m2": -0.43, "asymmetry": 0.6}, "C16": {"Vzz_1e21_V_per_m2": -0.39, "asymmetry": 0.51}, "C17": {"Vzz_1e21_V_per_m2": 3.03, "asymmetry": 0.23}, "H1": {"Vzz_1e21_V_per_m2": 2.72, "asymmetry": 0.04, "isotope": "2H", "quadrupole_coupling_size_MHz": 0.188, "highest_NQR_line_MHz": 0.143}, "H2": {"Vzz_1e21_V_per_m2": 2.8, "asymmetry": 0.02, "isotope": "2H", "quadrupole_coupling_size_MHz": 0.193, "highest_NQR_line_MHz": 0.146}, "H3": {"Vzz_1e21_V_per_m2": 2.71, "asymmetry": 0.03, "isotope": "2H", "quadrupole_coupling_size_MHz": 0.187, "highest_NQR_line_MHz": 0.142}, "H4": {"Vzz_1e21_V_per_m2": 2.72, "asymmetry": 0.03, "isotope": "2H", "quadrupole_coupling_size_MHz": 0.188, "highest_NQR_line_MHz": 0.142}, "H5": {"Vzz_1e21_V_per_m2": 2.73, "asymmetry": 0.03, "isotope": "2H", "quadrupole_coupling_size_MHz": 0.189, "highest_NQR_line_MHz": 0.143}, "H6": {"Vzz_1e21_V_per_m2": 2.79, "asymmetry": 0.03, "isotope": "2H", "quadrupole_coupling_size_MHz": 0.193, "highest_NQR_line_MHz": 0.146}, "H7": {"Vzz_1e21_V_per_m2": 2.9, "asymmetry": 0.07, "isotope": "2H", "quadrupole_coupling_size_MHz": 0.2, "highest_NQR_line_MHz": 0.153}, "H8": {"Vzz_1e21_V_per_m2": 2.75, "asymmetry": 0.01, "isotope": "2H", "quadrupole_coupling_size_MHz": 0.19, "highest_NQR_line_MHz": 0.143}, "H9": {"Vzz_1e21_V_per_m2": 2.72, "asymmetry": 0.03, "isotope": "2H", "quadrupole_coupling_size_MHz": 0.188, "highest_NQR_line_MHz": 0.142}, "H10": {"Vzz_1e21_V_per_m2": 2.75, "asymmetry": 0.02, "isotope": "2H", "quadrupole_coupling_size_MHz": 0.19, "highest_NQR_line_MHz": 0.143}, "H11": {"Vzz_1e21_V_per_m2": 2.72, "asymmetry": 0.03, "isotope": "2H", "quadrupole_coupling_size_MHz": 0.188, "highest_NQR_line_MHz": 0.142}, "H12": {"Vzz_1e21_V_per_m2": 2.75, "asymmetry": 0.02, "isotope": "2H", "quadrupole_coupling_size_MHz": 0.19, "highest_NQR_line_MHz": 0.143}, "H13": {"Vzz_1e21_V_per_m2": 2.76, "asymmetry": 0.07, "isotope": "2H", "quadrupole_coupling_size_MHz": 0.191, "highest_NQR_line_MHz": 0.147}, "H14": {"Vzz_1e21_V_per_m2": 2.7, "asymmetry": 0.03, "isotope": "2H", "quadrupole_coupling_size_MHz": 0.187, "highest_NQR_line_MHz": 0.142}, "H15": {"Vzz_1e21_V_per_m2": 2.7, "asymmetry": 0.03, "isotope": "2H", "quadrupole_coupling_size_MHz": 0.186, "highest_NQR_line_MHz": 0.141}, "N1": {"Vzz_1e21_V_per_m2": -8.29, "asymmetry": 0.19, "Vzz_axis": "towards a neighbouring C", "isotope": "14N", "quadrupole_coupling_size_MHz": 4.1, "highest_NQR_line_MHz": 3.27}, "N2": {"Vzz_1e21_V_per_m2": -8.26, "asymmetry": 0.18, "Vzz_axis": "towards a neighbouring C", "isotope": "14N", "quadrupole_coupling_size_MHz": 4.08, "highest_NQR_line_MHz": 3.25}, "S": {"Vzz_1e21_V_per_m2": 15.8, "asymmetry": 0.34, "isotope": "33S", "quadrupole_coupling_size_MHz": 26.5, "highest_NQR_line_MHz": 13.5}}}, "ground_state": {"method": "r²SCAN+rVV10", "program": "dft", "energy_above_hull_meV_per_atom": 220, "magnetic_order": "none"}, "notes_on_the_results": {"notes": ["By Löwdin's projections, N1's p orbital along the axis of Vzz holds 1.49 electrons, and the two across it 1.09 each on average; N2's p orbital along the axis of Vzz holds 1.49 electrons, and the two across it 1.09 each on average. These counts move charge from anions to cations, so they compare only between sites with like neighbours, and to about 0.03 electron. In our tests such counts followed large changes of a gradient, but not always those of about 10%.", "Where the asymmetry is near 1, Vzz's sign and axis say little.", "The remaining notes are on the crystal's structure and ground state.", "The crystal's relaxation moved far from the starting structure.", "Its volume ends 8% smaller than in the measured structure from which it began. The calculation leaves out thermal and zero-point expansion.", "In r²SCAN+rVV10, a gap as narrow as this crystal's is often half the real one, or less."]}, "run_times": {"this_property": ["r²SCAN+rVV10 single point with electric field gradients (70 atoms, 64 k-points): 51 s on 16 vCPUs (Intel Xeon).", "r²SCAN+rVV10 single point (70 atoms, 64 k-points): 76 s on 16 vCPUs (Intel Xeon).", "Together these used 34 vCPU-minutes."]}}